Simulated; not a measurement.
{"formula": "ErSi", "space_group": "Cmcm", "property": "relaxed structure and ground state", "method": {"name": "BLYP", "program": "our DFT code", "in_general": "The crystal is relaxed with density functional theory in our DFT code, a plane-wave PAW code, using BLYP, a GGA functional, with spin. DFT starts from a learned potential's guess (PET-MAD or PET-OMat) where that lies near the starting structure, and from the starting structure too where the guess goes far. A few collinear magnetic orders are tried wherever a moment survives, and the relaxation keeps the starting symmetry unless such an order lowers it. All this is at 0 K, for perfectly ordered crystals, without zero-point energy, spin–orbit coupling, a Hubbard U or long-range dispersion forces.", "caveats": ["Holding 4f in the core can leave false steps in formation energy against La and Lu, which keep it in the valence. We haven't measured them in BLYP. A frozen 4f shell overstates the lanthanides' contraction. In our r²SCAN tests against measured cells, insulators' volumes were typically 2% too large with Pr or Nd and 1 to 2% too small with Dy to Tm, against 0.5% too large with Y, La or Lu.", "Our PAW files hold the 4f electrons of Er in the core, as those of a trivalent ion, so its 4f moments and levels are left out unless a method treats that shell by name."]}, "notes": ["Er is calculated as trivalent, with its 4f electrons held in the core, so their moment and levels are left out. Its PAW file is pslibrary's, regenerated by Quantum ESPRESSO 7.5's atomic code with an added f projector that was set by agreement with VASP.", "Holding 4f in the core can leave false steps in formation energy against La and Lu, which keep it in the valence. We haven't measured them in BLYP. A frozen 4f shell overstates the lanthanides' contraction. In our r²SCAN tests against measured cells, insulators' volumes were typically 2% too large with Pr or Nd and 1 to 2% too small with Dy to Tm, against 0.5% too large with Y, La or Lu."], "values": {"volume_Å3_per_atom": 21.85, "density_g_per_cm3": 7.42, "formation_energy_eV_per_atom": -0.664, "band_gap_eV": 0.0, "magnetic_order_without_4f_moments": "none"}, "structure": {"cell": {"a": 4.292, "b": 10.559, "c": 3.857}, "sites": [["Er", "4c", 0, 0.1402, 0.25], ["Si", "4c", 0, 0.4208, 0.25]], "relaxed_in": "BLYP", "starting_structure": "a measured one from the Crystallography Open Database", "before_relaxation": {"space_group": "Cmcm", "cell": {"a": 4.195, "b": 10.353, "c": 3.779}, "sites": [["Er", "4c", 0, 0.142, 0.25], ["Si", "4c", 0, 0.413, 0.25]]}}, "measured": ["Measured at an unlisted temperature: a = 4.195 Å, b = 10.353 Å and c = 3.779 Å (Thuéry et al., Journal of Magnetism and Magnetic Materials 109, 197, 1992; COD 1528129). The relaxed volume is 6.5% larger. In the measured cell, the relaxed fractional coordinates put every atom within 0.09 Å of its measured place."], "notes_on_the_results": {"notes": ["Relaxed ErSi: space group Cmcm, 4 atoms in the primitive cell, 21.85 Å³ per atom, 7.42 g/cm³", "Neighbours: Er has 7 Si (5 at 2.96 and 2 at 3.16 Å) and 6 Er (2 at 3.53 and 4 at 3.70 Å). Si has 2 Si at 2.55 Å (98° apart) and 7 Er (5 at 2.96 and 2 at 3.16 Å).", "Formation energy: −0.664 eV per atom, from hcp Er (space group P6_3/mmc) and Si (space group Fd-3m).", "Magnetism: no moments. No lower state came from starting with parallel spins. Er's 4f moment is left out, since its 4f electrons are held in the core.", "Band gap (BLYP): none, so it is a metal. The density of states at the Fermi level, averaged over about 0.1 eV, is 0.51 per eV per atom."]}, "run_times": {"this_calculation": ["Our DFT code, BLYP single point, 4 runs (4 atoms): from 1 s (420 k-points, light settings) to 4 s (420 k-points, spin-polarised, light settings) on 4 vCPUs (AMD EPYC), summing to 10 s.", "Our DFT code, BLYP relaxation (4 atoms, 448 k-points, 9 steps): 22 s on 4 vCPUs (AMD EPYC).", "Our DFT code, BLYP relaxation (4 atoms, 2,496 k-points, 6 steps): 48 s on 16 vCPUs (Intel Xeon).", "Our DFT code, BLYP single point with band energies (4 atoms, 480 k-points, bands at 401 k-points): 28 s on 4 vCPUs (Intel Xeon).", "Together these used 17 vCPU-minutes."]}}